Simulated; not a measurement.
{"material": "amorphous SiO₂/largely crystalline HfO₂ with an oxide layer of 75% Li and 25% Ta", "family": "dipole layers between amorphous silica and largely crystalline hafnia", "design": {"dopant": "Ta", "codopant": "Li", "share": 75}, "added_cations_1e14_per_cm2": {"Li": 5.44, "Ta": 1.81}, "method": "Learned potentials made this structure. NEP89 quenched the two films, and PET-MAD relaxed them, and then, with every mass set to 25 u, melted the middle of the stack at 5000 K, held it at 3200 K for 4.5 ps, cooled it to 1400 K in 9 ps and then to 100 K, and relaxed it. r²SCAN at 500 eV (PAW, Γ point, dipole correction) then relaxed it for up to 12 steps, towards 0.12 eV/Å. Atoms tagged 0 stayed where the potentials put them, and those tagged 2 moved as one body. The undoped stacks' and crystalline oxides' values were calculated beforehand in the DFT code, with the same PAW files. A threshold shift is the vacuum step of a blank, which is the same stack with a layer of HfO₂, less this stack's.", "check_against_measurements": "This method missed its check: for six elements, differences between mean shifts were 0.32 V off, where 0.25 was allowed and predicting no change gives 0.44. That supports a large change's direction, and not its size. The other quantities are unchecked. No measured shift was compared for Li.", "limits": "There is no silicon channel, gate metal or fixed charge, and the layer was put at the interface by hand. The potentials have no explicit long-range electrostatics. PET-MAD's energies favour large dipoles more than r²SCAN's do, so it probably exaggerates differences between layers. The slab's free faces can set its gap. The melt's height is fixed by an assumed volume for each oxide, which the added thickness mostly repeats.", "note": "This is one small glass. Its step scatters from glass to glass by 0.6 to 1.2 V, depending on the layer, so only the mean of many is a prediction. A state's shares are as the DFT code divides it among the atoms, and another division would give other shares.", "zero_of_the_shifts": "The blank only adds HfO₂ to HfO₂, which should shift nothing, yet its vacuum step lies 0.26 ± 0.05 V from that of the stack with no layer, for an unknown cause. So the zero of these shifts is unsure by about that much, and those from the blank were mostly more negative than the measured ones.", "threshold_shift_of_all_cells_V": {"mean": -0.899, "standard_error": 0.077, "cells": 127, "mean_from_the_stack_with_no_layer": -0.644}, "r2SCAN": {"vacuum_step_hafnia_less_silica_eV": -0.647, "slab_gap_eV": 3.731, "highest_filled_state_shares": {"Si": 0.0, "O": 0.91, "Hf": 0.06, "Li": 0.03, "Ta": 0.0}, "lowest_empty_state_shares": {"Si": 0.06, "O": 0.38, "Hf": 0.0, "Li": 0.01, "Ta": 0.53}, "threshold_shift_V": -0.749, "largest_force_left_eV_per_angstrom": 0.078, "dopants": {"Li": {"effective_coordination_number": 2.77, "oxygen_bond_angstrom": 1.933, "share_of_its_oxygens_on_Si": 0.57, "share_of_its_oxygens_on_Hf": 0.5}, "Ta": {"effective_coordination_number": 4.71, "oxygen_bond_angstrom": 1.902, "share_of_its_oxygens_on_Si": 0.8, "share_of_its_oxygens_on_Hf": 0.1}}, "Si_O_Si_bridges": 41, "oxygens_on_one_Si": 14, "O_O_bonds": 0}, "structure_from_the_learned_potentials": {"cell_angstrom": [10.5, 10.5, 28.0], "elements": "Si O O Si O O O O O O O O O O Si O O O O Si O Si O Si O O O Si O O Si O Si Si O O O O O Si O O Si Si Si Si Si O O O O O O Si Si O O O Si Si Si Si O O O O O O Si Si O O O O Hf O O Hf Hf O O Hf O O O O O Hf Hf O O Hf Hf O O Hf O O O O O Hf O O O Hf Hf Hf O O Hf O O O Hf O O O O O O O O Hf O Hf Hf Hf Hf O O O O O O O O Hf Hf Hf Hf O O O Li O Li Ta Ta Li O O O Li Li O O Li O O", "tags": "1001111100110100100000001010110110011001000101000001100100111100111110012212212222211111122211212111212122211212122211221122112121112212122211111111111111111111", "positions_angstrom": [[5.457, 5.382, 9.884], [6.033, 1.217, 6.28], [3.886, 8.082, 8.596], [3.074, 4.677, 11.756], [0.971, 1.626, 11.799], [0.1, 7.112, 11.648], [9.956, 0.482, 9.881], [6.605, 4.292, 10.315], [4.447, 2.524, 8.007], [1.002, 2.716, 5.244], [3.155, 3.146, 12.245], [7.868, 2.996, 12.078], [8.086, 0.843, 7.966], [1.568, 7.963, 9.76], [3.244, 1.565, 8.537], [6.092, 9.52, 7.812], [1.463, 4.949, 11.649], [9.304, 9.105, 8.015], [6.905, 5.936, 6.009], [1.547, 9.244, 5.847], [5.449, 5.414, 8.259], [9.769, 4.477, 8.476], [0.288, 3.91, 7.376], [2.596, 6.413, 5.97], [6.903, 8.757, 12.355], [10.462, 9.365, 5.568], [6.673, 0.738, 11.177], [6.982, 0.121, 6.983], [3.791, 5.518, 12.952], [3.934, 4.92, 10.392], [2.14, 1.703, 5.858], [9.038, 5.147, 11.443], [4.311, 0.178, 13.946], [4.805, 9.402, 8.784], [7.857, 9.764, 5.914], [8.948, 3.455, 9.468], [2.729, 7.789, 12.072], [8.753, 5.523, 7.786], [1.642, 5.239, 5.372], [2.6, 1.736, 11.723], [5.622, 3.816, 6.108], [9.032, 7.354, 5.951], [8.516, 5.862, 6.222], [10.436, 0.423, 11.442], [4.952, 2.414, 6.456], [9.491, 1.44, 15.412], [9.152, 8.893, 6.38], [4.192, 6.049, 5.951], [2.104, 0.169, 5.306], [2.278, 7.878, 5.265], [9.487, 4.816, 5.361], [2.931, 1.7, 10.119], [0.796, 9.591, 11.716], [5.515, 5.344, 6.623], [2.284, 7.912, 8.348], [5.195, 9.367, 10.346], [2.138, 6.531, 7.525], [2.01, 1.713, 7.494], [8.801, 10.262, 9.009], [1.331, 8.132, 11.352], [0.09, 5.602, 11.069], [8.096, 3.953, 10.784], [3.814, 0.082, 8.374], [1.738, 9.137, 7.451], [0.188, 5.377, 9.479], [9.121, 0.478, 12.369], [7.862, 9.358, 9.986], [3.254, 0.668, 12.769], [6.664, 9.624, 11.052], [0.465, 4.179, 5.786], [3.65, 2.209, 5.509], [5.849, 6.726, 10.616], [7.35, 10.16, 22.69], [2.102, 3.149, 22.707], [7.613, 8.429, 18.581], [2.102, 10.153, 22.695], [4.546, 6.646, 22.756], [2.458, 8.409, 18.596], [5.975, 3.149, 21.216], [9.79, 3.153, 22.753], [7.35, 3.156, 22.684], [0.73, 10.154, 21.224], [9.791, 6.656, 22.747], [1.113, 4.954, 17.11], [8.98, 1.394, 17.006], [8.732, 10.181, 18.794], [4.823, 3.274, 15.147], [5.101, 3.355, 16.975], [7.648, 4.901, 18.614], [2.102, 6.656, 22.706], [4.546, 3.144, 22.751], [0.732, 3.155, 21.232], [2.488, 4.912, 18.604], [10.359, 0.076, 15.344], [10.115, 4.904, 20.938], [5.01, 10.086, 17.189], [2.138, 8.401, 20.744], [1.014, 10.114, 19.115], [6.201, 10.118, 19.03], [3.811, 8.368, 17.03], [7.386, 8.403, 20.739], [10.222, 6.685, 17.555], [10.113, 8.405, 20.932], [1.041, 6.624, 19.103], [2.141, 4.906, 20.751], [8.644, 8.404, 22.321], [3.394, 1.396, 22.329], [7.504, 1.44, 18.599], [3.762, 5.087, 16.963], [7.388, 4.911, 20.735], [2.307, 1.441, 18.721], [4.545, 10.146, 22.754], [1.04, 8.378, 17.194], [9.791, 10.154, 22.747], [8.641, 1.404, 22.318], [7.385, 1.404, 20.732], [1.1, 1.37, 17.2], [6.243, 6.722, 18.987], [10.114, 1.407, 20.934], [4.858, 1.397, 20.932], [3.523, 10.337, 18.529], [6.35, 4.985, 17.059], [4.864, 4.9, 20.941], [3.394, 8.396, 22.329], [6.281, 3.19, 19.07], [5.009, 6.706, 17.267], [8.642, 4.904, 22.321], [10.257, 10.029, 17.415], [5.976, 10.15, 21.221], [1.039, 3.218, 19.098], [6.038, 1.412, 17.136], [9.123, 4.997, 17.103], [2.138, 1.409, 20.744], [4.862, 8.398, 20.938], [9.066, 8.329, 17.066], [7.352, 6.655, 22.7], [8.784, 6.678, 18.964], [0.732, 6.654, 21.229], [5.981, 6.65, 21.226], [3.397, 4.897, 22.334], [10.289, 3.297, 17.377], [6.324, 8.513, 16.953], [4.387, 9.038, 13.814], [3.507, 2.992, 18.314], [6.223, 8.388, 14.064], [8.137, 1.52, 14.572], [7.479, 7.152, 11.432], [3.557, 7.245, 13.895], [7.458, 1.331, 12.819], [1.783, 0.76, 15.477], [5.794, 0.772, 13.656], [5.024, 6.709, 14.991], [3.851, 0.382, 15.496], [4.327, 7.735, 10.884], [2.321, 5.161, 15.676], [3.565, 6.668, 18.857], [2.132, 6.891, 14.875], [5.073, 4.79, 14.262], [8.772, 3.132, 18.766], [10.322, 2.818, 15.374]]}, "structure_after_r2SCAN": {"cell_angstrom": [10.5, 10.5, 28.0], "elements": "Si O O Si O O O O O O O O O O Si O O O O Si O Si O Si O O O Si O O Si O Si Si O O O O O Si O O Si Si Si Si Si O O O O O O Si Si O O O Si Si Si Si O O O O O O Si Si O O O O Hf O O Hf Hf O O Hf O O O O O Hf Hf O O Hf Hf O O Hf O O O O O Hf O O O Hf Hf Hf O O Hf O O O Hf O O O O O O O O Hf O Hf Hf Hf Hf O O O O O O O O Hf Hf Hf Hf O O O Li O Li Ta Ta Li O O O Li Li O O Li O O", "tags": "1001111100110100100000001010110110011001000101000001100100111100111110012212212222211111122211212111212122211212122211221122112121112212122211111111111111111111", "positions_angstrom": [[5.48, 5.467, 9.88], [6.033, 1.217, 6.28], [3.886, 8.082, 8.596], [3.071, 4.866, 11.768], [0.934, 1.773, 11.749], [0.066, 7.238, 11.615], [9.972, 0.528, 9.848], [6.587, 4.345, 10.325], [4.447, 2.524, 8.007], [1.002, 2.716, 5.244], [3.139, 3.314, 12.17], [7.905, 3.084, 12.052], [8.086, 0.843, 7.966], [1.534, 7.994, 9.735], [3.244, 1.565, 8.537], [6.092, 9.52, 7.812], [1.461, 5.127, 11.65], [9.304, 9.105, 8.015], [6.905, 5.936, 6.009], [1.547, 9.244, 5.847], [5.449, 5.414, 8.259], [9.769, 4.477, 8.476], [0.288, 3.91, 7.376], [2.596, 6.413, 5.97], [6.891, 8.882, 12.37], [10.462, 9.365, 5.568], [6.694, 0.838, 11.136], [6.982, 0.121, 6.983], [3.769, 5.713, 12.971], [3.937, 5.121, 10.406], [2.14, 1.703, 5.858], [9.02, 5.255, 11.4], [4.306, 0.433, 13.911], [4.805, 9.402, 8.784], [7.857, 9.764, 5.914], [8.938, 3.481, 9.473], [2.742, 7.928, 12.01], [8.753, 5.523, 7.786], [1.642, 5.239, 5.372], [2.565, 1.9, 11.684], [5.622, 3.816, 6.108], [9.032, 7.354, 5.951], [8.516, 5.862, 6.222], [10.444, 0.525, 11.413], [4.952, 2.414, 6.456], [9.557, 1.899, 15.336], [9.152, 8.893, 6.38], [4.192, 6.049, 5.951], [2.104, 0.169, 5.306], [2.278, 7.878, 5.265], [9.487, 4.816, 5.361], [2.908, 1.756, 10.097], [0.839, 9.714, 11.676], [5.515, 5.344, 6.623], [2.284, 7.912, 8.348], [5.202, 9.422, 10.341], [2.138, 6.531, 7.525], [2.01, 1.713, 7.494], [8.815, 10.278, 9.006], [1.322, 8.238, 11.319], [0.074, 5.718, 11.044], [8.091, 4.038, 10.766], [3.814, 0.082, 8.374], [1.738, 9.137, 7.451], [0.182, 5.406, 9.467], [9.134, 0.535, 12.348], [7.872, 9.405, 9.999], [3.229, 0.879, 12.752], [6.665, 9.725, 11.045], [0.465, 4.179, 5.786], [3.65, 2.209, 5.509], [5.931, 6.818, 10.566], [7.458, 10.676, 22.61], [2.21, 3.665, 22.628], [7.704, 8.929, 18.496], [2.21, 10.67, 22.616], [4.654, 7.162, 22.677], [2.549, 8.91, 18.516], [6.083, 3.666, 21.136], [9.898, 3.669, 22.674], [7.458, 3.673, 22.604], [0.838, 10.671, 21.144], [9.899, 7.173, 22.668], [1.194, 5.426, 17.032], [9.058, 1.867, 16.926], [8.824, 10.683, 18.725], [4.854, 3.668, 15.126], [5.187, 3.834, 16.939], [7.742, 5.408, 18.528], [2.21, 7.173, 22.626], [4.654, 3.66, 22.672], [0.84, 3.672, 21.153], [2.564, 5.405, 18.536], [10.481, 0.572, 15.279], [10.223, 5.42, 20.858], [5.102, 10.565, 17.122], [2.246, 8.918, 20.664], [1.102, 10.642, 19.023], [6.293, 10.6, 18.946], [3.908, 8.842, 16.973], [7.494, 8.92, 20.659], [10.314, 7.188, 17.469], [10.221, 8.922, 20.852], [1.132, 7.13, 19.012], [2.249, 5.423, 20.671], [8.752, 8.921, 22.241], [3.502, 1.913, 22.249], [7.596, 1.934, 18.521], [3.846, 5.556, 16.914], [7.496, 5.428, 20.655], [2.385, 1.946, 18.64], [4.653, 10.663, 22.674], [1.136, 8.89, 17.114], [9.899, 10.671, 22.667], [8.749, 1.92, 22.238], [7.493, 1.921, 20.652], [1.196, 1.923, 17.095], [6.34, 7.223, 18.912], [10.222, 1.924, 20.854], [4.966, 1.914, 20.853], [3.605, 10.843, 18.441], [6.438, 5.474, 16.982], [4.972, 5.417, 20.861], [3.502, 8.912, 22.25], [6.384, 3.699, 18.985], [5.084, 7.175, 17.217], [8.75, 5.42, 22.241], [10.343, 10.528, 17.344], [6.084, 10.666, 21.142], [1.12, 3.72, 19.021], [6.122, 1.892, 17.078], [9.204, 5.51, 17.02], [2.246, 1.925, 20.664], [4.97, 8.914, 20.859], [9.157, 8.841, 16.99], [7.46, 7.172, 22.62], [8.883, 7.19, 18.878], [0.84, 7.171, 21.149], [6.089, 7.167, 21.147], [3.505, 5.414, 22.254], [10.363, 3.795, 17.286], [6.412, 8.987, 16.852], [4.352, 9.306, 13.781], [3.6, 3.484, 18.276], [6.222, 8.609, 14.132], [8.191, 1.792, 14.509], [7.501, 7.27, 11.464], [3.571, 7.509, 13.85], [7.495, 1.433, 12.796], [1.885, 1.237, 15.417], [5.812, 0.967, 13.619], [5.09, 7.039, 14.906], [3.88, 0.755, 15.44], [4.362, 7.765, 10.853], [2.413, 5.484, 15.623], [3.652, 7.156, 18.792], [2.173, 7.228, 14.874], [5.182, 5.15, 14.227], [8.864, 3.629, 18.669], [10.292, 3.325, 15.267]]}, "run_times": ["melt and quench of 2 cells with the learned potential PET-MAD, 64 runs (160 atoms): 2,686 to 5,239 s each on 4 vCPUs (AMD EPYC, Intel Xeon).", "r²SCAN relaxation, 127 runs (160 atoms): 99 to 911 s each on 16 vCPUs (AMD EPYC, Intel Xeon).", "HSE06 single point, 3 runs (160 atoms): 622 to 738 s each on 16 vCPUs (Intel Xeon)."]}